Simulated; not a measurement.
{"material": "amorphous Hf₀.₇Lu₀.₃O₁.₈₅ on monolayer MoSe₂", "family": "amorphous insulators on monolayer channels", "design": {"channel": "MoSe2", "host": "Hf", "guest": "Lu", "share": 0.3, "nitrogen": 0}, "what": "one cell of amorphous Hf₀.₇Lu₀.₃O₁.₈₅", "formula": "Hf24Lu10O63", "method": "Quenched from the melt with the learned potential PET-MAD, which also gave the vibrations, and relaxed with its cell in r²SCAN (our DFT code). The gap with vibrations is from one snapshot, so its difference from the gap at rest is noisy. A gap is at Γ. It passes over one filled level for every 20 anions, and up to as many empty ones that are spread over fewer than ten atoms. The optical permittivity is from r²SCAN in VASP.", "check_against_measurements": {"summary": "This method failed its check, against 20 barriers for holes by photoemission on MoS₂ and WS₂ of one or more layers. A change of insulator was 1.31 eV off (root mean square), where 0.5 was allowed and predicting no change gives 1.28. The values were 1.0 eV off, and the worst, one each of TiO₂ and ZnO, 2.5 eV. Three changes of channel on silica were 0.95 eV off, against 0.57. Six conduction edges by internal photoemission were from 0.4 eV too low to 1.4 eV too high. These figures are from before hydrogen was tethered to the anions in the melt. The channel's gap, which the barrier for electrons subtracts, is unchecked, as are the density, the permittivity and the bonds.", "properties": {}}, "caveats": ["By our own rule, a cell is partly crystallised if its cations' strongest Bragg peak is over half a perfect crystal's. Glassy ones have 0.15 to 0.4 of it, and some lie between.", "The hybrid's gaps of these glasses can miss those of real films by about 2 eV either way. Silica's is 9.9 eV against a measured 8.9 (Afanas'ev and Stesmans, 2000)."], "quench_ps": 13.8, "partly_crystallised": false, "density_g_cm3": 8.635, "optical_permittivity_zz": 3.828, "gap_ev": {"r2scan": 4.477, "hse06": 5.54, "dielectric_dependent_pbe0": 6.393, "dielectric_dependent_pbe0_with_vibrations": 6.379}, "cations": {"Hf": {"anions_around": 6.042, "median_bond_angstrom": 2.091}, "Lu": {"anions_around": 6.6, "median_bond_angstrom": 2.245}}, "largest_force_left_ev_angstrom": 0.03, "structure_from_learned_potential": {"lattice_angstrom": [[11.034, 0.0, 0.0], [0.0, 11.034, 0.0], [0.0, 0.0, 11.034]], "sites_fractional": [["Hf", 0.0554, 0.5269, 0.5153], ["O", 0.2061, 0.3016, 0.1931], ["O", 0.1872, 0.9148, 0.8509], ["O", 0.1037, 0.0656, 0.1563], ["Hf", 0.2366, 0.0041, 0.0062], ["Hf", 0.9754, 0.5495, 0.0499], ["Lu", 0.384, 0.1965, 0.1683], ["Hf", 0.0741, 0.7858, 0.7835], ["O", 0.8631, 0.2922, 0.7725], ["O", 0.9746, 0.3938, 0.1471], ["O", 0.72, 0.7473, 0.618], ["Hf", 0.5656, 0.5978, 0.3013], ["O", 0.3976, 0.7717, 0.0002], ["O", 0.4054, 0.0086, 0.8978], ["O", 0.4204, 0.3717, 0.2812], ["Lu", 0.2581, 0.9393, 0.273], ["Hf", 0.2529, 0.4822, 0.2227], ["O", 0.2566, 0.7058, 0.8454], ["Hf", 0.5598, 0.6882, 0.0141], ["O", 0.14, 0.6896, 0.4404], ["O", 0.5061, 0.5517, 0.128], ["O", 0.9257, 0.6654, 0.5442], ["O", 0.9235, 0.1372, 0.9778], ["O", 0.7297, 0.6692, 0.3539], ["Lu", 0.3809, 0.3181, 0.6544], ["Hf", 0.7555, 0.4185, 0.8398], ["O", 0.7231, 0.3082, 0.9952], ["O", 0.354, 0.8702, 0.4285], ["Lu", 0.8537, 0.3635, 0.2973], ["Hf", 0.3278, 0.6901, 0.4565], ["Hf", 0.775, 0.7786, 0.191], ["O", 0.3684, 0.7393, 0.6474], ["O", 0.5124, 0.6801, 0.4585], ["O", 0.0766, 0.8791, 0.6192], ["Hf", 0.9991, 0.8065, 0.4592], ["Hf", 0.2789, 0.3532, 0.9298], ["O", 0.5976, 0.9789, 0.4661], ["Hf", 0.0452, 0.2896, 0.7601], ["O", 0.3652, 0.0129, 0.1293], ["O", 0.8857, 0.1933, 0.2004], ["Hf", 0.0778, 0.0568, 0.5523], ["O", 0.8577, 0.6234, 0.1496], ["O", 0.0127, 0.1146, 0.7126], ["O", 0.029, 0.1751, 0.4151], ["O", 0.726, 0.761, 0.0021], ["Lu", 0.8594, 0.0456, 0.8205], ["Hf", 0.5828, 0.3932, 0.076], ["O", 0.0578, 0.6886, 0.9486], ["O", 0.1475, 0.4488, 0.3726], ["O", 0.3214, 0.1174, 0.3371], ["O", 0.3117, 0.5135, 0.5498], ["O", 0.9229, 0.8267, 0.2974], ["Lu", 0.406, 0.0508, 0.4992], ["O", 0.1242, 0.6019, 0.1626], ["Hf", 0.7549, 0.5868, 0.5222], ["Hf", 0.2226, 0.694, 0.0318], ["O", 0.5573, 0.7659, 0.8218], ["O", 0.784, 0.9729, 0.1703], ["O", 0.4646, 0.9656, 0.6807], ["O", 0.0806, 0.3646, 0.9331], ["O", 0.6154, 0.4693, 0.4529], ["O", 0.9037, 0.8488, 0.8087], ["O", 0.079, 0.3751, 0.6095], ["O", 0.2791, 0.5079, 0.0335], ["O", 0.7353, 0.2264, 0.4115], ["Hf", 0.0457, 0.2319, 0.0821], ["O", 0.5136, 0.2427, 0.765], ["Hf", 0.7463, 0.1338, 0.0879], ["Hf", 0.5738, 0.3149, 0.3708], ["O", 0.1907, 0.8513, 0.1117], ["Hf", 0.5515, 0.0802, 0.8061], ["O", 0.2339, 0.2728, 0.7698], ["Hf", 0.389, 0.8409, 0.8199], ["O", 0.1078, 0.9499, 0.395], ["O", 0.7087, 0.0649, 0.6902], ["O", 0.6867, 0.0599, 0.9296], ["Lu", 0.5561, 0.8195, 0.5784], ["O", 0.8691, 0.5421, 0.895], ["O", 0.7274, 0.5248, 0.6958], ["Lu", 0.9551, 0.0249, 0.2789], ["O", 0.5912, 0.75, 0.1921], ["O", 0.4823, 0.2323, 0.5046], ["O", 0.8904, 0.4658, 0.4547], ["O", 0.3569, 0.6199, 0.2932], ["O", 0.3677, 0.4573, 0.799], ["O", 0.4348, 0.3067, 0.0144], ["Hf", 0.2841, 0.5866, 0.7115], ["O", 0.6205, 0.5203, 0.9362], ["O", 0.2173, 0.1834, 0.9936], ["Hf", 0.7359, 0.0755, 0.5129], ["O", 0.5938, 0.2097, 0.1842], ["O", 0.2381, 0.1441, 0.5593], ["Lu", 0.7591, 0.7084, 0.8089], ["O", 0.6756, 0.4296, 0.2381], ["O", 0.8899, 0.9867, 0.4876], ["Lu", 0.1941, 0.2597, 0.3949], ["O", 0.1066, 0.6178, 0.6874]]}, "structure_after_r2scan": {"lattice_angstrom": [[10.919, 0.14, -0.15], [0.14, 10.947, 0.241], [-0.15, 0.241, 11.337]], "sites_fractional": [["Hf", 0.0669, 0.5207, 0.5048], ["O", 0.2181, 0.3083, 0.1746], ["O", 0.2011, 0.9124, 0.8435], ["O", 0.1008, 0.0986, 0.2097], ["Hf", 0.2747, 0.9928, 0.9944], ["Hf", 0.9827, 0.55, 0.0549], ["Lu", 0.3956, 0.1887, 0.1665], ["Hf", 0.0771, 0.7927, 0.7822], ["O", 0.8581, 0.2893, 0.7934], ["O", 0.9799, 0.3913, 0.1549], ["O", 0.7317, 0.7469, 0.6181], ["Hf", 0.5718, 0.6023, 0.2994], ["O", 0.3983, 0.7817, 0.9917], ["O", 0.4237, 1.0, 0.8921], ["O", 0.4329, 0.3701, 0.2649], ["Lu", 0.2451, 0.9441, 0.2677], ["Hf", 0.2623, 0.4796, 0.2216], ["O", 0.2666, 0.6971, 0.8429], ["Hf", 0.5661, 0.6957, 0.0138], ["O", 0.1456, 0.6889, 0.4358], ["O", 0.5084, 0.5605, 0.129], ["O", 0.932, 0.6589, 0.5303], ["O", 0.9349, 0.1261, 0.9829], ["O", 0.7375, 0.668, 0.3532], ["Lu", 0.3327, 0.305, 0.6465], ["Hf", 0.7534, 0.4255, 0.8497], ["O", 0.7226, 0.3153, 0.0021], ["O", 0.3447, 0.8693, 0.425], ["Lu", 0.8588, 0.3514, 0.308], ["Hf", 0.3366, 0.6868, 0.4556], ["Hf", 0.7823, 0.7795, 0.1937], ["O", 0.3747, 0.7318, 0.6442], ["O", 0.5237, 0.6853, 0.4568], ["O", 0.0732, 0.8866, 0.6197], ["Hf", 0.007, 0.8081, 0.4633], ["Hf", 0.2742, 0.3449, 0.9374], ["O", 0.5895, 0.9772, 0.4715], ["Hf", 0.0419, 0.2902, 0.7695], ["O", 0.3794, 0.0022, 0.1375], ["O", 0.8735, 0.1959, 0.1915], ["Hf", 0.0623, 0.0667, 0.5517], ["O", 0.8705, 0.6274, 0.1517], ["O", 0.0013, 0.1229, 0.7056], ["O", 0.9942, 0.1897, 0.4182], ["O", 0.7318, 0.7659, 0.0018], ["Lu", 0.8593, 0.056, 0.8252], ["Hf", 0.5815, 0.3964, 0.0855], ["O", 0.0625, 0.6891, 0.945], ["O", 0.1539, 0.4314, 0.368], ["O", 0.3255, 0.114, 0.33], ["O", 0.2977, 0.5159, 0.5495], ["O", 0.9286, 0.8299, 0.3028], ["Lu", 0.3973, 0.0493, 0.4958], ["O", 0.134, 0.6079, 0.161], ["Hf", 0.7617, 0.5857, 0.5245], ["Hf", 0.2271, 0.6957, 0.0255], ["O", 0.565, 0.7669, 0.8173], ["O", 0.7801, 0.9717, 0.1698], ["O", 0.4572, 0.9645, 0.6752], ["O", 0.0777, 0.3609, 0.9381], ["O", 0.6176, 0.4711, 0.4552], ["O", 0.9054, 0.8567, 0.8076], ["O", 0.0942, 0.3934, 0.6357], ["O", 0.279, 0.5075, 0.0317], ["O", 0.7282, 0.2206, 0.4123], ["Hf", 0.0413, 0.2286, 0.0839], ["O", 0.4868, 0.2373, 0.7497], ["Hf", 0.7388, 0.1347, 0.0831], ["Hf", 0.569, 0.3207, 0.3843], ["O", 0.1922, 0.8611, 0.0996], ["Hf", 0.5515, 0.0817, 0.7924], ["O", 0.2212, 0.2406, 0.7909], ["Hf", 0.3911, 0.8363, 0.8068], ["O", 0.105, 0.9634, 0.4036], ["O", 0.7077, 0.0662, 0.6873], ["O", 0.6859, 0.0748, 0.921], ["Lu", 0.5587, 0.8134, 0.5841], ["O", 0.8692, 0.5456, 0.9038], ["O", 0.7336, 0.5236, 0.6975], ["Lu", 0.9363, 0.0314, 0.2906], ["O", 0.598, 0.7532, 0.1871], ["O", 0.468, 0.2356, 0.504], ["O", 0.8977, 0.4562, 0.4595], ["O", 0.366, 0.6129, 0.3009], ["O", 0.3354, 0.4388, 0.7937], ["O", 0.4383, 0.307, 0.0135], ["Hf", 0.2752, 0.5864, 0.7087], ["O", 0.6177, 0.5272, 0.9408], ["O", 0.2205, 0.1649, 0.01], ["Hf", 0.7285, 0.07, 0.5159], ["O", 0.5969, 0.204, 0.1751], ["O", 0.2244, 0.1539, 0.5454], ["Lu", 0.7662, 0.7141, 0.8131], ["O", 0.6776, 0.4274, 0.2454], ["O", 0.8825, 0.983, 0.4858], ["Lu", 0.1701, 0.2326, 0.3521], ["O", 0.102, 0.6359, 0.6861]]}, "run_times": ["r²SCAN and HSE06 on the channel in our DFT code, 2 runs (3 to 12 atoms): 10 to 58 s each on 16 vCPUs (AMD EPYC).", "melt, quench and vibrations of the glass with PET-MAD, 6 runs (97 atoms): 1,562 to 2,015 s each on 4 vCPUs (AMD EPYC).", "r²SCAN relaxation of the glass in our DFT code, 6 runs (97 atoms): 125 to 621 s each on 16 vCPUs (AMD EPYC, Intel Xeon).", "levels of the glass in our DFT code, once with HSE06 and twice with dielectric-dependent PBE0, 6 runs (97 atoms): 399 to 731 s each on 16 vCPUs (AMD EPYC, Intel Xeon).", "melt and quench of the film with PET-MAD, 16 runs (126 atoms): 710 to 1,511 s each on 4 vCPUs (AMD EPYC, Intel Xeon).", "relaxation of the sheet on the film with PET-MAD and D3, 16 runs (162 atoms): 271 to 607 s each on 4 vCPUs (AMD EPYC, Intel Xeon).", "r²SCAN+rVV10 relaxation of the stack in our DFT code, 16 runs (162 atoms): 100 to 324 s each on 16 vCPUs (AMD EPYC, Intel Xeon)."]}